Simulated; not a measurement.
{"formula": "CdSb", "space_group": "Pbca", "property": "an insulator's quasiparticle gap, as photoemission measures it", "method": {"name": "G₀W₀, starting from the crystal as relaxed in r²SCAN+rVV10", "program": "dft", "settings": {"start": "PBE"}, "as_run": ["G₀W₀ from PBE, by the DFT code, on the structure that r²SCAN+rVV10 relaxed in the DFT code, with the screening's full dependence on frequency and without spin–orbit coupling or phonons."], "by_quantity": ["band gap, least direct gap: G₀W₀ from PBE"], "in_general": "One step of many-body perturbation theory corrects a starting functional's band edges for screened exchange and correlation. Excitons, phonons and spin–orbit coupling, which usually lower absorption edges, are left out. Started from r²SCAN it averaged 0.1 eV above 24 simple solids' measured gaps, and started from HSE06 0.3, scattering by 0.2. From r²SCAN, shallow filled d levels left gaps too narrow, by 1.4 eV in CuCl and 0.5 in ZnO, probably partly because our basis is incomplete. The DFT code calculates the quasiparticle levels. Our own scripts extrapolate them in plane waves and k-points, interpolate the corrections onto the crystal's denser bands, and for heavy atoms may estimate spin–orbit coupling from its effect in r²SCAN.", "caveats": ["One step of GW depends on its start. From PBE it usually leaves gaps too narrow, most with shallow filled d levels, or where it more than doubles PBE's gap."]}, "notes": ["G₀W₀ from PBE, by the DFT code, on the structure that r²SCAN+rVV10 relaxed in the DFT code, with the screening's full dependence on frequency and without spin–orbit coupling or phonons."], "caution": "Some of these results are doubtful; see the notes after them.", "structure": {"cell": {"a": 6.495, "b": 8.283, "c": 8.573}, "sites": [["Cd", "8c", 0.0457, 0.1207, 0.1334], ["Sb", "8c", 0.1398, 0.574, 0.8966]], "relaxed_in": "r²SCAN+rVV10", "starting_structure": "a measured one from the Crystallography Open Database"}, "values": {"band_gap_by_G₀W₀_from_PBE_in_eV": 0.32, "least_direct_gap_by_G₀W₀_from_PBE_in_eV": 0.55, "excess_of_the_least_direct_gap_over_the_band_gap_by_G₀W₀_from_PBE_in_eV": 0.23}, "notes_on_the_results": {"notes": ["Band gap by G₀W₀: 0.32 eV, indirect, from a point near k = (0.43, 0, 0) to a point near k = (0.28, 0.23, 0.13). At their nearest, the two edges' k-points lie 0.25 Å⁻¹ apart. The least direct gap is 0.55 eV, at a point near k = (0.48, 0, 0). Here k is in the reciprocal axes of the conventional cell.", "In PBE, G₀W₀'s two edge states lie 0.08 eV apart. With bare exact exchange in place of PBE's exchange and correlation they would lie 3.9 eV apart, so screening takes back 3.6 eV. The quasiparticles' weights Z are 0.75 at the top and 0.76 at the bottom.", "Convergence: 16 k-points, with the screening and the empty bands cut off at 100 eV, give an unconverged 0.27 eV. Extrapolating the mesh, from 8 and 16 points, changes that by +0.03 eV. Extrapolating the basis, by runs with harder PAW files and cutoffs of up to 260 eV on a coarser mesh, and by a remainder that is fitted to higher cutoffs in small cells, changes it by +0.02 eV. An edge lies between the mesh's points, where the correction is interpolated. The numerical error is about ±0.06 eV, mostly from the basis.", "So narrow a gap in PBE screens too strongly, and one step of GW from it is unreliable. Spin–orbit coupling narrows r²SCAN's gap by 0.02 eV."], "on_the_method": {"caveats": ["So narrow a gap in PBE screens too strongly, and one step of GW from it is unreliable.", "An edge lies between the mesh's points, where the correction is interpolated. The numerical error is about ±0.06 eV, mostly from the basis."], "uncertainty_of_the_calculation": {"band gap": "0.06 eV"}}}, "run_times": {"this_calculation": ["G₀W₀@PBE quasiparticle energies with their ground state, 3 runs (16 atoms): from 3.0 min (8 k-points, 1,187 bands, 100 eV screening cutoff) to 18 min (16 k-points, 1,187 bands, 100 eV screening cutoff) on 16 vCPUs, summing to 29 min.", "G₀W₀@PBE quasiparticle energies with their ground state, 2 runs (16 atoms, 2 k-points): 1.8 min (1,187 bands, 100 eV screening cutoff) and 5.0 min (1,291 bands, 105 eV screening cutoff) on 4 vCPUs (AMD EPYC).", "G₀W₀@PBE quasiparticle energies with their ground state (16 atoms, 2 k-points, 4,555 bands, 260 eV screening cutoff): 11 min on 60 vCPUs (AMD EPYC).", "r²SCAN+rVV10 single point with band energies (16 atoms, 54 k-points, bands at 2 k-points): 39 s on 4 vCPUs (AMD EPYC).", "r²SCAN single point, 2 runs (16 atoms): 10 s (24 k-points) and 25 s (96 k-points) on 4 vCPUs (Intel Xeon).", "r²SCAN single point with band energies, 3 runs (16 atoms, 54 k-points): from 13 s (bands at 29 k-points) to 23 s (bands at 85 k-points) on 16 vCPUs (Intel Xeon), summing to 51 s.", "r²SCAN single point with band energies, 2 runs (16 atoms, 54 k-points): 17 s (bands at 3 k-points) and 22 s (bands at 7 k-points) on 4 vCPUs.", "r²SCAN+SOC single point with band energies (16 atoms, 54 k-points, with a search for the band edges over many further k-points): 53 min on 16 vCPUs (AMD EPYC).", "Together these used 34 vCPU-hours."]}}